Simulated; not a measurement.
{"material": "amorphous Si₆₁Y₃₉ oxynitride with 57% N", "nominal_atomic_percent": {"N": 33.3, "O": 25.12, "Si": 25.37, "Y": 16.22}, "how_its_cells_were_made": "The learned potential PET-MAD-S 1.6 cooled 6 melts of about 100 atoms (starting temperature 3800 to 4200 K) at 85 to 93 K/ps, with its pressure corrected to DFT's, to 45% of their starting temperature, and then to 300 K in a few ps. VASP, in r²SCAN+rVV10 without spin, then relaxed each glass's atoms and volume at 0 K. Springs kept the hot anions from pairing. So fast a quench leaves more disorder than a real glass has, and the composition may really crystallise or unmix.", "cell": "Number 3 of 6. One cell's values scatter about the glass's.", "atoms_in_the_cell": {"N": 34, "O": 25, "Si": 26, "Y": 16}, "structure": {"method": "A learned potential's quench, last relaxed in r²SCAN+rVV10 by our DFT code.", "cubic_cell_side_angstrom": 10.96, "positions_angstrom": {"N": [[10.93, 2.77, 2.89], [3.56, 5.08, 8.9], [0.58, 3.24, 5.66], [0.5, 8.94, 8.7], [4.01, 0.56, 2.39], [7.9, 2.46, 10.11], [3.54, 7.9, 1.94], [8.32, 9.27, 1.53], [1.69, 0.25, 10.22], [5.89, 5.01, 7.09], [6.36, 0.19, 9.19], [9.54, 3.23, 8.03], [7.17, 10.44, 3.85], [10.63, 2.19, 10.38], [4.72, 10.21, 5.25], [6.81, 0.67, 6.46], [9.69, 7.6, 5.65], [6.91, 7.02, 5.44], [9.03, 0.41, 8.43], [10.48, 0.83, 5.01], [2.83, 8.79, 10.26], [7.54, 3.27, 2.67], [2.07, 5.05, 2.69], [0.27, 9.31, 0.67], [3.09, 3.36, 6.63], [8.65, 5.84, 3.48], [2.18, 0.55, 5.68], [5.41, 1.82, 4.37], [4.99, 1.7, 10.88], [6.46, 4.4, 4.59], [0.8, 1.69, 7.9], [4.65, 3.37, 2.48], [2.53, 2.59, 3.97], [4.21, 6.13, 5.01]], "O": [[3.4, 9.54, 7.46], [5.84, 2.93, 8.7], [2.03, 2.63, 1.28], [9.21, 5.91, 8.88], [9.09, 3.4, 4.89], [9.32, 0.62, 2.12], [7.5, 9.21, 7.82], [1.24, 6.98, 6.49], [4.67, 7.31, 8.05], [0.69, 9.42, 5.51], [1.4, 10.49, 3.22], [4.1, 0.99, 7.42], [5.48, 7.82, 10.88], [1.2, 6.23, 10.49], [2.44, 2.78, 9.5], [1.04, 4.37, 8.05], [1.05, 7.29, 3.96], [8.96, 8.38, 10.24], [4.84, 10.03, 0.44], [6.81, 0.42, 1.34], [9.49, 4.76, 0.96], [9.93, 7.18, 1.49], [7.39, 6.33, 1.0], [6.25, 5.78, 9.53], [4.92, 5.4, 0.73]], "Si": [[7.98, 10.64, 2.43], [5.17, 0.56, 1.17], [8.08, 4.24, 3.94], [2.65, 3.87, 8.19], [6.04, 3.17, 3.41], [0.86, 10.88, 4.69], [6.2, 0.27, 4.91], [8.43, 6.98, 4.8], [0.39, 7.8, 5.34], [9.66, 8.67, 0.74], [3.58, 10.79, 6.41], [8.82, 5.99, 1.75], [6.06, 6.29, 0.1], [2.12, 2.34, 5.62], [5.0, 5.74, 8.33], [10.43, 2.46, 4.51], [1.19, 9.53, 10.17], [1.56, 3.4, 2.67], [1.11, 1.69, 9.56], [0.09, 3.12, 7.32], [7.46, 10.93, 7.85], [9.29, 1.93, 9.19], [5.78, 5.69, 5.52], [6.33, 1.8, 9.78], [4.01, 8.53, 0.46], [3.99, 2.0, 3.3]], "Y": [[8.96, 2.57, 1.22], [3.45, 9.63, 3.42], [1.3, 7.03, 1.61], [10.89, 10.76, 7.32], [2.09, 5.37, 5.14], [10.7, 4.82, 9.99], [5.69, 8.6, 6.6], [9.44, 7.89, 8.19], [3.76, 3.55, 0.25], [7.69, 4.36, 8.47], [7.11, 9.52, 10.6], [3.87, 10.9, 9.34], [5.36, 2.68, 6.6], [2.32, 7.37, 8.53], [4.23, 5.74, 2.81], [0.59, 0.66, 1.47]]}}, "density": {"method": "The volume that VASP's r²SCAN+rVV10 gave after the learned potential's quench.", "known_error": "It was 4% from the measured density (root mean square) in 45 oxide glasses and dense films.", "g_per_cm3": 3.82}, "thermal_conductivity": {"method": "Calculated by the harmonic theory of Allen and Feldman, in r²SCAN+rVV10 without spin, by our plane-wave PAW DFT code. That relaxed the cell's atoms again at its volume, to 0.003 eV/Å, and found its force constants by perturbation theory, at 500 eV and Γ. They were interpolated to 4×4×4 wavevectors, with the long-ranged forces of the Born charges. A mode's diffusivity sums its couplings to the others by the heat flux, and we gave that sum's delta function a Gaussian's standard deviation of 1.4 meV, which is four spacings of the lower half of the modes. The modes have Bose–Einstein statistics, and the structure is frozen at every temperature. Anharmonicity, the long free paths of sound waves, any electrons' heat and a film's interfaces are left out.", "known_error": "It usually reads low, and it failed its check on films. For about 55 bulk oxide glasses at room temperature, it gave a median 0.8 of the measured value, and 0.65 to 1.1 for eight in ten. About a quarter of those were measured as diffusivities, which we multiplied by our own heat capacities. For 19 oxide and nitride films the median was 0.8 too, but that range was 0.5 to 1.6, and it predicted the changes between one laboratory's films no better than assuming none. In–Zn and In–Ga–Zn oxides read 0.45 to 0.75, and no oxide of Hf or Zr could be checked. Other temperatures are nearly unchecked, and the cold values can be much lower still, as Si₃N₄'s was at 100 K.", "at_300_k_w_per_m_k": 0.859, "along_x_y_and_z_at_300_k_w_per_m_k": [0.96, 0.829, 0.789], "by_temperature_w_per_m_k": {"100 K": 0.407, "150 K": 0.579, "200 K": 0.702, "250 K": 0.792, "300 K": 0.859, "400 K": 0.949, "500 K": 1.0, "600 K": 1.04}}, "dielectric_response": {"method": "Perturbation theory in r²SCAN+rVV10 by our DFT code, on a shifted 2×2×2 mesh, with the ions' part from the harmonic modes at Γ. One soft mode can dominate that part in a cell.", "known_error": "These weren't themselves checked against measurements. In 356 oxide cells both constants were a median 2% above those of a method in VASP, whose static constant erred by about 25% against measured oxides. That one was 1.6 to 1.8 times too high for five of nine films with much La or Zr, and only 0.4 to 0.6 of the four highest measured constants, those of Nb₂O₅, SrTa₂O₆, LaLuO₃ and a bismuth borate.", "electronic_dielectric_constant": 3.96, "static_dielectric_constant": 12.2, "mean_born_charges_e": {"N": -2.52, "O": -2.19, "Si": 3.14, "Y": 3.66}}, "run_times": ["r²SCAN+rVV10 relaxation, perturbation theory with a field and Allen–Feldman sums in our DFT code (101 atoms): 466 s on 16 vCPUs (AMD EPYC)."]}